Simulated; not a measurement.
{"formula": "Tl2ZnBr8", "space_group": "C2/m", "property": "relaxed structure and formation energy", "method": {"name": "r²SCAN+rVV10", "program": "dft", "known_error": "On crystals of molecules or chains in our tests, it missed measured formation enthalpies by 0.07 eV per atom and volumes by 3% on average. Its competing phases and elements may have used any of our builds. Put on one zero, their energies agreed within 0.13 meV per atom in nine of ten, but about one magnetic run in fifty ended in another state."}, "notes": ["The values with spin–orbit coupling rest on a further run, with no atom moved. All the others leave it out.", "The hull is built from a list of measured and predicted phases of these elements, in the same method. Most of those were relaxed by a learned potential and then loosely by DFT, which in a few left the potential's cell as it was.", "Without spin–orbit coupling, which lowers free atoms of Tl, Pb, Bi and Po, the cohesive energy is too high.", "A label such as Br1 counts that element's sites, in the structure's order.", "The formation energy is relative to hcp Tl, hcp Zn and solid Br₂.", "Our list of phases has no other structure of this formula, so none was compared.", "The gap of a halide in r²SCAN+rVV10 is typically 25 to 35% too narrow, by our tests."], "caution": "Some of these results are doubtful; see the notes after them.", "structure": {"cell": {"a": 14.099, "b": 7.636, "c": 6.561, "beta": 90.68}, "sites": [["Zn", "2a", 0, 0, 0], ["Tl", "4i", 0.1674, 0, 0.5804], ["Br", "4i", 0.1726, 0, 0.1861], ["Br", "4i", 0.3392, 0, 0.7011], ["Br", "8j", 0.0644, 0.2427, 0.7626]], "relaxed_in": "r²SCAN+rVV10", "before_relaxation": {"source": "a guess, made by putting other elements into a known structure and scaling its cell", "space_group": "C2/m", "cell": {"a": 12.082, "b": 11.143, "c": 6.631, "beta": 93.44}, "sites": [["Zn", "2a", 0, 0, 0], ["Tl", "4i", 0.2135, 0, 0.6316], ["Br", "4i", 0.2069, 0, 0.266], ["Br", "4i", 0.4001, 0, 0.7512], ["Br", "8j", 0.1084, 0.1695, 0.7588]]}}, "values": {"formation_energy_eV_per_atom": -0.63, "energy_above_hull_meV_per_atom": 66, "cohesive_energy_eV_per_atom": 2.29, "band_gap_eV": 1.52, "gap_is_direct": false, "least_direct_gap_eV": 1.53, "density_g_per_cm3": 5.23, "volume_Å3_per_atom": 32.11, "magnetic_order": "none", "formation_energy_with_spin_orbit_eV_per_atom": -0.622, "band_gap_with_spin_orbit_eV": 1.47, "least_direct_gap_with_spin_orbit_eV": 1.47, "dimensions_of_bonding": 1, "is_polar": false, "nearest_neighbours_Å": {"Tl–Br": 2.54, "Zn–Br": 2.59}, "neighbours": {"Zn": "6 Br (4 at 2.59 and 2 at 2.71 Å) [ZnBr₆ octahedron]", "Tl": "4 Br (1 at 2.54, 1 at 2.59 and 2 at 2.65 Å) [TlBr₄ tetrahedron, angles 89 to 118°]", "Br1": "1 Tl at 2.59 Å and 1 Zn at 2.71 Å (Tl–Br–Zn 114°)", "Br2": "1 Tl at 2.54 Å", "Br3": "1 Zn at 2.59 Å and 1 Tl at 2.65 Å (Zn–Br–Tl 88°)"}, "shortest_distances_of_other_pairs_Å": {"Zn–Tl": 3.65}, "lowest_mixture_of_other_formulas": [{"formula": "TlBr3", "space_group": "C2/m", "share_of_atoms": 0.727, "formation_energy_eV_per_atom": -0.577, "structure_is_by_analogy": true}, {"formula": "ZnBr2", "space_group": "I4_1/acd", "share_of_atoms": 0.273, "formation_energy_eV_per_atom": -1.011, "structure_is_from": "the Materials Project"}], "energy_above_that_mixture_meV_per_atom": 66}, "notes_on_the_results": {"notes": ["DFT reaches this structure both by itself and after a learned potential has taken the relaxation's first steps. No distortion of lower symmetry was looked for, except any that an order of spins or orbitals brings, so the crystal may be unstable against one.", "The crystal's relaxation moved far from the starting structure.", "Through its 6 Br, Zn shares edges with 2 Tl, and corners with 2 Tl. Through its 4 Br, Tl shares an edge with 1 Zn, and a corner with 1 Zn.", "The strongest bonds, judged by their lengths, form chains, and the shortest contact between those is Br–Br at 3.75 Å.", "No moments survive from a start with parallel spins.", "The band gap is indirect, from a point near k = (0.34, 0, 0.02) to Γ. At their nearest, the two edges' k-points lie 0.15 Å⁻¹ apart. The least direct gap lies at Γ. Here k is in the reciprocal axes of the conventional cell."]}, "run_times": {"relaxation_and_ground_state": ["The learned potential PET-MAD, first guess at the structure, which DFT may not use (11 atoms): 14 s on 4 vCPUs (AMD EPYC).", "r²SCAN+rVV10 single point, 3 runs (11 atoms): from 11 s (16 k-points) to 19 s (24 k-points, spin-polarised) on 4 vCPUs (Intel Xeon), summing to 47 s.", "r²SCAN+rVV10 relaxation, 5 runs (11 atoms): from 7 s (30 k-points, 2 steps) to 18 s (24 k-points, 14 steps) on 16 vCPUs (Intel Xeon), summing to 52 s.", "r²SCAN+rVV10 relaxation (11 atoms, 16 k-points, 11 steps): 40 s on 4 vCPUs (Intel Xeon).", "r²SCAN+rVV10 single point with band energies (11 atoms, 30 k-points, bands at 67 k-points): 10 s on 16 vCPUs (Intel Xeon).", "r²SCAN+rVV10 single point with band energies, 2 runs (11 atoms, 30 k-points, bands at 15 k-points): 15 to 19 s each on 4 vCPUs (Intel Xeon).", "r²SCAN+rVV10+SOC single point with band energies (11 atoms, 16 k-points, bands at 12 k-points): 13 s on 16 vCPUs (Intel Xeon).", "Together these used 29 vCPU-minutes."]}}